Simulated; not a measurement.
{"material": "amorphous B₀.₆Hf₀.₄O₁.₇ on GaN", "family": "amorphous insulators on GaN and silicon carbide", "design": {"channel": "GaN", "host": "B", "guest": "Hf", "share": 0.4, "nitrogen": 0}, "what": "one periodic stack of amorphous B₀.₆Hf₀.₄O₁.₇ and GaN(0001), with two interfaces", "formula": "Ga120Hf17B26H18N120O82", "method": "Quenched from the melt with the learned potential PET-MAD, and partly relaxed in r²SCAN with the channel's inner planes held. The barriers use this stack's line-up, HSE06 edges for the channel, and dielectric-dependent PBE0 edges for the vibrating glass. The channel is two mirrored halves, whose backs are capped with hydrogen and face each other across a gap.", "check_against_measurements": {"summary": "Barriers for holes were compared with 18 photoemission values from three groups, mostly of simple oxides on GaN. A change of insulator within one group's values was 0.63 eV off, against 1.03 eV for predicting no change, but among the metal oxides alone it was hardly better than predicting no change. Barriers for electrons failed the same check (1.6 eV off, no better than no change), and oxynitrides, the interface's own dipole and the other properties are unchecked.", "properties": {"barrier for holes": {"bar": "missed, with an error in a change of 0.63 eV, where 0.5 was allowed and predicting no change gives 1.03", "least_change_taken_as_resolved": "0.65 eV"}}, "failed": {"barrier for electrons": "an error in a change of 1.63 eV, against a bar of 0.50 and 1.60 for predicting no change"}}, "known_limit": "Against 12 measured cases on GaN and SiC, ten of this method's conduction edges were within about 0.8 eV, as often high as low. MgO's was about 3 eV too low, and that of an oxide of Al and Ti 1.5 eV too high. So a change in the barrier for electrons between insulators was no better than predicting none.", "caveats": ["By our own rule, a cell is partly crystallised if its cations' strongest Bragg peak is over half a perfect crystal's. Glassy ones have 0.15 to 0.4 of it, and some lie between.", "The hybrid's gaps of these glasses can miss those of real films by about 2 eV either way. Silica's is 9.9 eV against a measured 8.9 (Afanas'ev and Stesmans, 2000), and MgO's barriers on GaN are 2.3 eV for holes and 0.1 for electrons, against a measured 1.2 and 2.8 (Supardan and colleagues, 2019)."], "quench_ps": 13.8, "partly_crystallised": false, "strongest_bragg_peak_of_the_cations": 0.177, "barriers_ev": {"electrons": 2.806, "holes": 1.928}, "r2scan_gap_at_one_k_point_ev": 2.265, "largest_force_left_ev_angstrom": 0.063, "structure_from_learned_potential": {"lattice_angstrom": [[9.567, 5.524, 0.0], [-9.567, 5.524, 0.0], [0.0, 0.0, 45.124]], "sites_fractional": [["Ga", 0.996, 0.5011, 0.6189], ["Ga", 0.1631, 0.8318, 0.6201], ["Ga", 0.9992, 0.0019, 0.6187], ["Ga", 0.163, 0.3315, 0.624], ["Ga", 0.3258, 0.6618, 0.6223], ["Ga", 0.3242, 0.1613, 0.6215], ["Ga", 0.4968, 0.4967, 0.6201], ["Ga", 0.6631, 0.8354, 0.619], ["Ga", 0.495, 0.9954, 0.6213], ["Ga", 0.6639, 0.3303, 0.6221], ["Ga", 0.8262, 0.6636, 0.6216], ["Ga", 0.8301, 0.1642, 0.621], ["N", 0.1646, 0.6652, 0.6062], ["N", 0.3313, 0.9981, 0.6073], ["N", 0.1641, 0.1699, 0.6063], ["N", 0.3291, 0.4973, 0.6084], ["N", 0.4919, 0.8271, 0.6071], ["N", 0.4949, 0.3263, 0.6079], ["N", 0.6635, 0.668, 0.6071], ["N", 0.8319, 0.0003, 0.6063], ["N", 0.6625, 0.1622, 0.6074], ["N", 0.8273, 0.5001, 0.6067], ["N", 0.9928, 0.8302, 0.6073], ["N", 0.9978, 0.3322, 0.6078], ["Ga", 0.1671, 0.6667, 0.5637], ["Ga", 0.3336, 0.0001, 0.5642], ["Ga", 0.1671, 0.1683, 0.5638], ["Ga", 0.3322, 0.4995, 0.5648], ["Ga", 0.4981, 0.8322, 0.564], ["Ga", 0.4994, 0.3317, 0.5645], ["Ga", 0.6667, 0.6669, 0.5639], ["Ga", 0.8335, 0.0006, 0.5634], ["Ga", 0.6662, 0.1662, 0.5644], ["Ga", 0.8322, 0.5001, 0.5639], ["Ga", 0.9987, 0.8323, 0.564], ["Ga", 0.0005, 0.3328, 0.5645], ["N", 0.0, 0.5, 0.5501], ["N", 0.1667, 0.8333, 0.5501], ["N", 0.0, 0.0, 0.5501], ["N", 0.1667, 0.3333, 0.5501], ["N", 0.3333, 0.6667, 0.5501], ["N", 0.3333, 0.1667, 0.5501], ["N", 0.5, 0.5, 0.5501], ["N", 0.6667, 0.8333, 0.5501], ["N", 0.5, 0.0, 0.5501], ["N", 0.6667, 0.3333, 0.5501], ["N", 0.8333, 0.6667, 0.5501], ["N", 0.8333, 0.1667, 0.5501], ["Ga", 0.0, 0.5, 0.5067], ["Ga", 0.1667, 0.8333, 0.5067], ["Ga", 0.0, 0.0, 0.5067], ["Ga", 0.1667, 0.3333, 0.5067], ["Ga", 0.3333, 0.6667, 0.5067], ["Ga", 0.3333, 0.1667, 0.5067], ["Ga", 0.5, 0.5, 0.5067], ["Ga", 0.6667, 0.8333, 0.5067], ["Ga", 0.5, 0.0, 0.5067], ["Ga", 0.6667, 0.3333, 0.5067], ["Ga", 0.8333, 0.6667, 0.5067], ["Ga", 0.8333, 0.1667, 0.5067], ["N", 0.1667, 0.6667, 0.4925], ["N", 0.3333, 1.0, 0.4925], ["N", 0.1667, 0.1667, 0.4925], ["N", 0.3333, 0.5, 0.4925], ["N", 0.5, 0.8333, 0.4925], ["N", 0.5, 0.3333, 0.4925], ["N", 0.6667, 0.6667, 0.4925], ["N", 0.8333, 1.0, 0.4925], ["N", 0.6667, 0.1667, 0.4925], ["N", 0.8333, 0.5, 0.4925], ["N", 0.0, 0.8333, 0.4925], ["N", 1.0, 0.3333, 0.4925], ["Ga", 0.1667, 0.6667, 0.4491], ["Ga", 0.3333, 1.0, 0.4491], ["Ga", 0.1667, 0.1667, 0.4491], ["Ga", 0.3333, 0.5, 0.4491], ["Ga", 0.5, 0.8333, 0.4491], ["Ga", 0.5, 0.3333, 0.4491], ["Ga", 0.6667, 0.6667, 0.4491], ["Ga", 0.8333, 1.0, 0.4491], ["Ga", 0.6667, 0.1667, 0.4491], ["Ga", 0.8333, 0.5, 0.4491], ["Ga", 0.0, 0.8333, 0.4491], ["Ga", 1.0, 0.3333, 0.4491], ["N", 0.0, 0.5, 0.4349], ["N", 0.1667, 0.8333, 0.4349], ["N", 0.0, 0.0, 0.4349], ["N", 0.1667, 0.3333, 0.4349], ["N", 0.3333, 0.6667, 0.4349], ["N", 0.3333, 0.1667, 0.4349], ["N", 0.5, 0.5, 0.4349], ["N", 0.6667, 0.8333, 0.4349], ["N", 0.5, 0.0, 0.4349], ["N", 0.6667, 0.3333, 0.4349], ["N", 0.8333, 0.6667, 0.4349], ["N", 0.8333, 0.1667, 0.4349], ["Ga", 0.0, 0.5, 0.3916], ["Ga", 0.1667, 0.8333, 0.3916], ["Ga", 0.0, 0.0, 0.3916], ["Ga", 0.1667, 0.3333, 0.3916], ["Ga", 0.3333, 0.6667, 0.3916], ["Ga", 0.3333, 0.1667, 0.3916], ["Ga", 0.5, 0.5, 0.3916], ["Ga", 0.6667, 0.8333, 0.3916], ["Ga", 0.5, 0.0, 0.3916], ["Ga", 0.6667, 0.3333, 0.3916], ["Ga", 0.8333, 0.6667, 0.3916], ["Ga", 0.8333, 0.1667, 0.3916], ["N", 0.1667, 0.6667, 0.3774], ["N", 0.3333, 1.0, 0.3774], ["N", 0.1667, 0.1667, 0.3774], ["N", 0.3333, 0.5, 0.3774], ["N", 0.5, 0.8333, 0.3774], ["N", 0.5, 0.3333, 0.3774], ["N", 0.6667, 0.6667, 0.3774], ["N", 0.8333, 1.0, 0.3774], ["N", 0.6667, 0.1667, 0.3774], ["N", 0.8333, 0.5, 0.3774], ["N", 0.0, 0.8333, 0.3774], ["N", 1.0, 0.3333, 0.3774], ["H", 0.3333, 1.0, 0.3548], ["H", 0.1667, 0.1667, 0.3548], ["H", 0.3333, 0.5, 0.3548], ["H", 0.5, 0.8333, 0.3548], ["H", 0.6667, 0.6667, 0.3548], ["H", 0.6667, 0.1667, 0.3548], ["H", 0.8333, 0.5, 0.3548], ["H", 0.0, 0.8333, 0.3548], ["H", 1.0, 0.3333, 0.3548], ["Ga", 0.9998, 0.4971, 0.9972], ["Ga", 0.1623, 0.829, 0.0004], ["Ga", 0.9997, 0.9975, 0.0018], ["Ga", 0.1668, 0.328, 0.0022], ["Ga", 0.3327, 0.6646, 0.0066], ["Ga", 0.331, 0.1666, 0.0015], ["Ga", 0.5053, 0.5044, 0.9988], ["Ga", 0.6663, 0.8287, 0.0047], ["Ga", 0.4938, 0.988, 0.9973], ["Ga", 0.662, 0.3268, 0.9965], ["Ga", 0.8402, 0.6685, 0.9998], ["Ga", 0.8305, 0.1612, 0.9977], ["N", 0.1613, 0.6605, 0.015], ["N", 0.3329, 0.9975, 0.0129], ["N", 0.1641, 0.1639, 0.0163], ["N", 0.335, 0.4959, 0.0149], ["N", 0.5008, 0.8319, 0.0163], ["N", 0.5015, 0.3354, 0.0131], ["N", 0.6713, 0.663, 0.0153], ["N", 0.8318, 0.9988, 0.0154], ["N", 0.6608, 0.1591, 0.0117], ["N", 0.8324, 0.4937, 0.0117], ["N", 0.0012, 0.8336, 0.0161], ["N", 0.9985, 0.3309, 0.0125], ["Ga", 0.1639, 0.6655, 0.058], ["Ga", 0.3336, 0.9993, 0.0568], ["Ga", 0.1662, 0.1659, 0.0585], ["Ga", 0.3343, 0.4984, 0.0582], ["Ga", 0.501, 0.8351, 0.0588], ["Ga", 0.5013, 0.3343, 0.0567], ["Ga", 0.6676, 0.6653, 0.058], ["Ga", 0.8341, 0.0011, 0.0579], ["Ga", 0.6657, 0.1655, 0.0559], ["Ga", 0.8331, 0.4986, 0.0561], ["Ga", 1.0, 0.8334, 0.0581], ["Ga", 0.9991, 0.3332, 0.0567], ["N", 0.0, 0.5, 0.0717], ["N", 0.1667, 0.8333, 0.0717], ["N", 0.0, 0.0, 0.0717], ["N", 0.1667, 0.3333, 0.0717], ["N", 0.3333, 0.6667, 0.0717], ["N", 0.3333, 0.1667, 0.0717], ["N", 0.5, 0.5, 0.0717], ["N", 0.6667, 0.8333, 0.0717], ["N", 0.5, 0.0, 0.0717], ["N", 0.6667, 0.3333, 0.0717], ["N", 0.8333, 0.6667, 0.0717], ["N", 0.8333, 0.1667, 0.0717], ["Ga", 0.0, 0.5, 0.1151], ["Ga", 0.1667, 0.8333, 0.1151], ["Ga", 0.0, 0.0, 0.1151], ["Ga", 0.1667, 0.3333, 0.1151], ["Ga", 0.3333, 0.6667, 0.1151], ["Ga", 0.3333, 0.1667, 0.1151], ["Ga", 0.5, 0.5, 0.1151], ["Ga", 0.6667, 0.8333, 0.1151], ["Ga", 0.5, 0.0, 0.1151], ["Ga", 0.6667, 0.3333, 0.1151], ["Ga", 0.8333, 0.6667, 0.1151], ["Ga", 0.8333, 0.1667, 0.1151], ["N", 0.1667, 0.6667, 0.1293], ["N", 0.3333, 1.0, 0.1293], ["N", 0.1667, 0.1667, 0.1293], ["N", 0.3333, 0.5, 0.1293], ["N", 0.5, 0.8333, 0.1293], ["N", 0.5, 0.3333, 0.1293], ["N", 0.6667, 0.6667, 0.1293], ["N", 0.8333, 1.0, 0.1293], ["N", 0.6667, 0.1667, 0.1293], ["N", 0.8333, 0.5, 0.1293], ["N", 0.0, 0.8333, 0.1293], ["N", 1.0, 0.3333, 0.1293], ["Ga", 0.1667, 0.6667, 0.1727], ["Ga", 0.3333, 1.0, 0.1727], ["Ga", 0.1667, 0.1667, 0.1727], ["Ga", 0.3333, 0.5, 0.1727], ["Ga", 0.5, 0.8333, 0.1727], ["Ga", 0.5, 0.3333, 0.1727], ["Ga", 0.6667, 0.6667, 0.1727], ["Ga", 0.8333, 1.0, 0.1727], ["Ga", 0.6667, 0.1667, 0.1727], ["Ga", 0.8333, 0.5, 0.1727], ["Ga", 0.0, 0.8333, 0.1727], ["Ga", 1.0, 0.3333, 0.1727], ["N", 0.0, 0.5, 0.1869], ["N", 0.1667, 0.8333, 0.1869], ["N", 0.0, 0.0, 0.1869], ["N", 0.1667, 0.3333, 0.1869], ["N", 0.3333, 0.6667, 0.1869], ["N", 0.3333, 0.1667, 0.1869], ["N", 0.5, 0.5, 0.1869], ["N", 0.6667, 0.8333, 0.1869], ["N", 0.5, 0.0, 0.1869], ["N", 0.6667, 0.3333, 0.1869], ["N", 0.8333, 0.6667, 0.1869], ["N", 0.8333, 0.1667, 0.1869], ["Ga", 0.0, 0.5, 0.2302], ["Ga", 0.1667, 0.8333, 0.2302], ["Ga", 0.0, 0.0, 0.2302], ["Ga", 0.1667, 0.3333, 0.2302], ["Ga", 0.3333, 0.6667, 0.2302], ["Ga", 0.3333, 0.1667, 0.2302], ["Ga", 0.5, 0.5, 0.2302], ["Ga", 0.6667, 0.8333, 0.2302], ["Ga", 0.5, 0.0, 0.2302], ["Ga", 0.6667, 0.3333, 0.2302], ["Ga", 0.8333, 0.6667, 0.2302], ["Ga", 0.8333, 0.1667, 0.2302], ["N", 0.1667, 0.6667, 0.2444], ["N", 0.3333, 1.0, 0.2444], ["N", 0.1667, 0.1667, 0.2444], ["N", 0.3333, 0.5, 0.2444], ["N", 0.5, 0.8333, 0.2444], ["N", 0.5, 0.3333, 0.2444], ["N", 0.6667, 0.6667, 0.2444], ["N", 0.8333, 1.0, 0.2444], ["N", 0.6667, 0.1667, 0.2444], ["N", 0.8333, 0.5, 0.2444], ["N", 0.0, 0.8333, 0.2444], ["N", 1.0, 0.3333, 0.2444], ["H", 0.3333, 1.0, 0.267], ["H", 0.1667, 0.1667, 0.267], ["H", 0.3333, 0.5, 0.267], ["H", 0.5, 0.8333, 0.267], ["H", 0.6667, 0.6667, 0.267], ["H", 0.6667, 0.1667, 0.267], ["H", 0.8333, 0.5, 0.267], ["H", 0.0, 0.8333, 0.267], ["H", 1.0, 0.3333, 0.267], ["O", 0.2563, 0.3708, 0.8342], ["Hf", 0.3905, 0.1692, 0.7729], ["O", 0.9927, 0.3344, 0.7541], ["O", 0.6662, 0.8134, 0.9631], ["O", 0.2029, 0.1992, 0.9186], ["B", 0.6429, 0.085, 0.8975], ["O", 0.0263, 0.4802, 0.9542], ["B", 0.6083, 0.2675, 0.9289], ["O", 0.6733, 0.8865, 0.6589], ["O", 0.6417, 0.1704, 0.9181], ["B", 0.8585, 0.7175, 0.691], ["O", 0.6909, 0.7248, 0.9207], ["O", 0.3342, 0.6692, 0.9657], ["O", 0.8385, 0.1641, 0.6626], ["B", 0.8038, 0.0026, 0.7647], ["B", 0.2025, 0.4545, 0.8472], ["B", 0.6787, 0.0605, 0.8447], ["O", 0.9937, 0.0054, 0.9617], ["O", 0.5492, 0.67, 0.8782], ["B", 0.2424, 0.283, 0.8097], ["O", 0.8258, 0.1357, 0.9578], ["O", 0.1573, 0.8443, 0.8126], ["Hf", 0.63, 0.2704, 0.8351], ["Hf", 0.462, 0.4956, 0.8527], ["O", 0.193, 0.3016, 0.7845], ["O", 0.3146, 0.7724, 0.7065], ["B", 0.2174, 0.0506, 0.7249], ["Hf", 0.5316, 0.9446, 0.7975], ["B", 0.0042, 0.7649, 0.9477], ["O", 0.7763, 0.6335, 0.6643], ["Hf", 0.4529, 0.492, 0.7263], ["O", 0.1945, 0.3311, 0.9599], ["Hf", 0.8341, 0.9813, 0.9398], ["O", 0.5967, 0.9188, 0.8422], ["B", 0.3553, 0.6851, 0.6907], ["O", 0.1296, 0.5834, 0.7557], ["O", 0.5624, 0.1382, 0.7567], ["O", 0.6986, 0.333, 0.6614], ["O", 0.0192, 0.2019, 0.7039], ["O", 0.1784, 0.3381, 0.6645], ["O", 0.1241, 0.0219, 0.7029], ["O", 0.9097, 0.0724, 0.7841], ["O", 0.5204, 0.4908, 0.6595], ["O", 0.9902, 0.5034, 0.6595], ["O", 0.9479, 0.6851, 0.7034], ["O", 0.5818, 0.4044, 0.8606], ["Hf", 0.9737, 0.877, 0.8845], ["Hf", 0.2334, 0.5133, 0.9354], ["B", 0.0783, 0.7292, 0.8307], ["O", 0.4512, 0.3298, 0.7487], ["O", 0.2672, 0.1117, 0.66], ["O", 0.9026, 0.9969, 0.8995], ["Hf", 0.0528, 0.1946, 0.7527], ["O", 0.629, 0.5321, 0.7056], ["B", 0.6773, 0.2551, 0.7439], ["O", 0.4512, 0.9194, 0.958], ["O", 0.0765, 0.6104, 0.8211], ["O", 0.0093, 0.47, 0.7123], ["O", 0.4331, 0.6399, 0.7028], ["O", 0.7056, 0.1429, 0.8694], ["O", 0.3653, 0.7314, 0.9188], ["O", 0.5342, 0.3086, 0.911], ["B", 0.0409, 0.4602, 0.7416], ["B", 0.6718, 0.4292, 0.7756], ["O", 0.873, 0.6978, 0.9602], ["O", 0.3738, 0.8809, 0.763], ["Hf", 0.4631, 0.9658, 0.7246], ["O", 0.0129, 0.0195, 0.6599], ["O", 0.6274, 0.9561, 0.703], ["O", 0.0172, 0.7177, 0.8574], ["O", 0.3024, 0.1832, 0.9626], ["B", 0.3913, 0.7906, 0.9474], ["O", 0.3024, 0.1993, 0.812], ["Hf", 0.4412, 0.7912, 0.8756], ["O", 0.5394, 0.5628, 0.8141], ["Hf", 0.1051, 0.6675, 0.6872], ["O", 0.5938, 0.9465, 0.9008], ["O", 0.4694, 0.163, 0.8659], ["O", 0.1241, 0.7875, 0.9615], ["Hf", 0.2205, 0.7143, 0.7879], ["O", 0.0176, 0.8033, 0.9185], ["O", 0.6633, 0.9401, 0.769], ["B", 0.6781, 0.707, 0.8904], ["O", 0.857, 0.0156, 0.7362], ["O", 0.5039, 0.5994, 0.7638], ["O", 0.6976, 0.1314, 0.8185], ["O", 0.8791, 0.4691, 0.9085], ["O", 0.7815, 0.7271, 0.8724], ["B", 0.49, 0.2894, 0.8816], ["O", 0.3145, 0.579, 0.8564], ["B", 0.5959, 0.9368, 0.6731], ["Hf", 0.8498, 0.0031, 0.6918], ["O", 0.3252, 0.8676, 0.8624], ["O", 0.2443, 0.3541, 0.7167], ["O", 0.1035, 0.5185, 0.906], ["O", 0.7368, 0.3882, 0.7551], ["O", 0.8176, 0.4129, 0.8418], ["O", 0.3882, 0.7489, 0.8076], ["O", 0.6889, 0.5591, 0.776], ["O", 0.13, 0.0078, 0.8596], ["B", 0.2278, 0.2284, 0.9486], ["O", 0.1899, 0.0856, 0.7523], ["O", 0.3404, 0.049, 0.7217], ["O", 0.5865, 0.3303, 0.7966], ["O", 0.8346, 0.8207, 0.6974], ["O", 0.2884, 0.6511, 0.6634], ["O", 0.1357, 0.8104, 0.6593], ["B", 0.1417, 0.0498, 0.6728], ["O", 0.718, 0.228, 0.718], ["O", 0.643, 0.3166, 0.9567], ["O", 0.4361, 0.0623, 0.8093], ["O", 0.0686, 0.4043, 0.852], ["O", 0.5303, 0.5609, 0.9585], ["O", 0.3159, 0.4418, 0.9064], ["B", 0.6358, 0.5453, 0.676], ["Hf", 0.8441, 0.3271, 0.6837], ["B", 0.1507, 0.3025, 0.6932], ["O", 0.5032, 0.9709, 0.6622], ["B", 0.6235, 0.6872, 0.948], ["O", 0.3579, 0.2954, 0.8776], ["Hf", 0.9759, 0.5117, 0.8665], ["B", 0.9875, 0.4869, 0.9248], ["Hf", 0.2941, 0.0135, 0.8442], ["B", 0.5759, 0.5762, 0.785], ["B", 0.2889, 0.3089, 0.9016]]}, "structure_after_r2scan": {"lattice_angstrom": [[9.567, 5.524, 0.0], [-9.567, 5.524, 0.0], [0.0, 0.0, 45.124]], "sites_fractional": [["Ga", 0.0006, 0.5047, 0.6192], ["Ga", 0.1675, 0.8351, 0.6204], ["Ga", 0.0035, 0.0048, 0.6191], ["Ga", 0.1672, 0.3346, 0.6239], ["Ga", 0.3302, 0.665, 0.6224], ["Ga", 0.329, 0.1648, 0.6216], ["Ga", 0.5014, 0.4987, 0.6209], ["Ga", 0.6669, 0.8381, 0.6197], ["Ga", 0.4991, 0.9985, 0.6216], ["Ga", 0.6699, 0.333, 0.6231], ["Ga", 0.8307, 0.6669, 0.6215], ["Ga", 0.8338, 0.1666, 0.6211], ["N", 0.1689, 0.6686, 0.6064], ["N", 0.3354, 0.0013, 0.6074], ["N", 0.1679, 0.1726, 0.6064], ["N", 0.3341, 0.5003, 0.6087], ["N", 0.4963, 0.8303, 0.6074], ["N", 0.5004, 0.3293, 0.6083], ["N", 0.667, 0.6706, 0.6075], ["N", 0.8357, 0.0024, 0.6065], ["N", 0.6663, 0.1648, 0.6076], ["N", 0.8317, 0.5031, 0.607], ["N", 0.9972, 0.8333, 0.6075], ["N", 0.0015, 0.3352, 0.608], ["Ga", 0.1675, 0.6671, 0.5638], ["Ga", 0.3342, 0.0006, 0.5643], ["Ga", 0.1675, 0.1686, 0.5639], ["Ga", 0.3329, 0.4999, 0.5649], ["Ga", 0.4987, 0.8326, 0.5642], ["Ga", 0.5002, 0.332, 0.5648], ["Ga", 0.6669, 0.6673, 0.5641], ["Ga", 0.8339, 0.0008, 0.5636], ["Ga", 0.6665, 0.1666, 0.5645], ["Ga", 0.8326, 0.5002, 0.5641], ["Ga", 0.9992, 0.8327, 0.5641], ["Ga", 0.0009, 0.3333, 0.5646], ["N", 0.0, 0.5, 0.5501], ["N", 0.1667, 0.8333, 0.5501], ["N", 0.0, 0.0, 0.5501], ["N", 0.1667, 0.3333, 0.5501], ["N", 0.3333, 0.6667, 0.5501], ["N", 0.3333, 0.1667, 0.5501], ["N", 0.5, 0.5, 0.5501], ["N", 0.6667, 0.8333, 0.5501], ["N", 0.5, 0.0, 0.5501], ["N", 0.6667, 0.3333, 0.5501], ["N", 0.8333, 0.6667, 0.5501], ["N", 0.8333, 0.1667, 0.5501], ["Ga", 0.0, 0.5, 0.5067], ["Ga", 0.1667, 0.8333, 0.5067], ["Ga", 0.0, 0.0, 0.5067], ["Ga", 0.1667, 0.3333, 0.5067], ["Ga", 0.3333, 0.6667, 0.5067], ["Ga", 0.3333, 0.1667, 0.5067], ["Ga", 0.5, 0.5, 0.5067], ["Ga", 0.6667, 0.8333, 0.5067], ["Ga", 0.5, 0.0, 0.5067], ["Ga", 0.6667, 0.3333, 0.5067], ["Ga", 0.8333, 0.6667, 0.5067], ["Ga", 0.8333, 0.1667, 0.5067], ["N", 0.1667, 0.6667, 0.4925], ["N", 0.3333, 1.0, 0.4925], ["N", 0.1667, 0.1667, 0.4925], ["N", 0.3333, 0.5, 0.4925], ["N", 0.5, 0.8333, 0.4925], ["N", 0.5, 0.3333, 0.4925], ["N", 0.6667, 0.6667, 0.4925], ["N", 0.8333, 1.0, 0.4925], ["N", 0.6667, 0.1667, 0.4925], ["N", 0.8333, 0.5, 0.4925], ["N", 0.0, 0.8333, 0.4925], ["N", 1.0, 0.3333, 0.4925], ["Ga", 0.1667, 0.6667, 0.4491], ["Ga", 0.3333, 1.0, 0.4491], ["Ga", 0.1667, 0.1667, 0.4491], ["Ga", 0.3333, 0.5, 0.4491], ["Ga", 0.5, 0.8333, 0.4491], ["Ga", 0.5, 0.3333, 0.4491], ["Ga", 0.6667, 0.6667, 0.4491], ["Ga", 0.8333, 1.0, 0.4491], ["Ga", 0.6667, 0.1667, 0.4491], ["Ga", 0.8333, 0.5, 0.4491], ["Ga", 0.0, 0.8333, 0.4491], ["Ga", 1.0, 0.3333, 0.4491], ["N", 0.0, 0.5, 0.4349], ["N", 0.1667, 0.8333, 0.4349], ["N", 0.0, 0.0, 0.4349], ["N", 0.1667, 0.3333, 0.4349], ["N", 0.3333, 0.6667, 0.4349], ["N", 0.3333, 0.1667, 0.4349], ["N", 0.5, 0.5, 0.4349], ["N", 0.6667, 0.8333, 0.4349], ["N", 0.5, 0.0, 0.4349], ["N", 0.6667, 0.3333, 0.4349], ["N", 0.8333, 0.6667, 0.4349], ["N", 0.8333, 0.1667, 0.4349], ["Ga", 0.0, 0.5, 0.3916], ["Ga", 0.1667, 0.8333, 0.3916], ["Ga", 0.0, 0.0, 0.3916], ["Ga", 0.1667, 0.3333, 0.3916], ["Ga", 0.3333, 0.6667, 0.3916], ["Ga", 0.3333, 0.1667, 0.3916], ["Ga", 0.5, 0.5, 0.3916], ["Ga", 0.6667, 0.8333, 0.3916], ["Ga", 0.5, 0.0, 0.3916], ["Ga", 0.6667, 0.3333, 0.3916], ["Ga", 0.8333, 0.6667, 0.3916], ["Ga", 0.8333, 0.1667, 0.3916], ["N", 0.1667, 0.6667, 0.3774], ["N", 0.3333, 1.0, 0.3774], ["N", 0.1667, 0.1667, 0.3774], ["N", 0.3333, 0.5, 0.3774], ["N", 0.5, 0.8333, 0.3774], ["N", 0.5, 0.3333, 0.3774], ["N", 0.6667, 0.6667, 0.3774], ["N", 0.8333, 1.0, 0.3774], ["N", 0.6667, 0.1667, 0.3774], ["N", 0.8333, 0.5, 0.3774], ["N", 0.0, 0.8333, 0.3774], ["N", 1.0, 0.3333, 0.3774], ["H", 0.3333, 1.0, 0.3548], ["H", 0.1667, 0.1667, 0.3548], ["H", 0.3333, 0.5, 0.3548], ["H", 0.5, 0.8333, 0.3548], ["H", 0.6667, 0.6667, 0.3548], ["H", 0.6667, 0.1667, 0.3548], ["H", 0.8333, 0.5, 0.3548], ["H", 0.0, 0.8333, 0.3548], ["H", 1.0, 0.3333, 0.3548], ["Ga", 0.9994, 0.4984, 0.9975], ["Ga", 0.1634, 0.8319, 0.0007], ["Ga", 0.9978, 0.9983, 0.0011], ["Ga", 0.168, 0.3304, 0.0017], ["Ga", 0.3337, 0.6678, 0.007], ["Ga", 0.3309, 0.1688, 0.0015], ["Ga", 0.5068, 0.507, 0.9985], ["Ga", 0.6671, 0.8314, 0.0046], ["Ga", 0.4956, 0.9922, 0.9982], ["Ga", 0.6631, 0.3302, 0.9968], ["Ga", 0.842, 0.6698, 0.9998], ["Ga", 0.8309, 0.1635, 0.9977], ["N", 0.1615, 0.6624, 0.0151], ["N", 0.3336, 0.0004, 0.0132], ["N", 0.1629, 0.1651, 0.0159], ["N", 0.3363, 0.4985, 0.0146], ["N", 0.5019, 0.8345, 0.0167], ["N", 0.5016, 0.3376, 0.0132], ["N", 0.6729, 0.6656, 0.015], ["N", 0.8318, 0.0012, 0.0154], ["N", 0.6623, 0.1628, 0.012], ["N", 0.8331, 0.4954, 0.0123], ["N", 0.0017, 0.8359, 0.0161], ["N", 0.9998, 0.3328, 0.0125], ["Ga", 0.1637, 0.6656, 0.058], ["Ga", 0.3336, 0.9999, 0.0569], ["Ga", 0.1657, 0.1659, 0.0582], ["Ga", 0.3344, 0.4984, 0.058], ["Ga", 0.5013, 0.8354, 0.059], ["Ga", 0.5012, 0.3347, 0.0567], ["Ga", 0.6678, 0.6656, 0.0578], ["Ga", 0.8341, 0.0014, 0.0579], ["Ga", 0.666, 0.1661, 0.056], ["Ga", 0.8332, 0.499, 0.0563], ["Ga", 0.9999, 0.8338, 0.0581], ["Ga", 0.9993, 0.3333, 0.0566], ["N", 0.0, 0.5, 0.0717], ["N", 0.1667, 0.8333, 0.0717], ["N", 0.0, 0.0, 0.0717], ["N", 0.1667, 0.3333, 0.0717], ["N", 0.3333, 0.6667, 0.0717], ["N", 0.3333, 0.1667, 0.0717], ["N", 0.5, 0.5, 0.0717], ["N", 0.6667, 0.8333, 0.0717], ["N", 0.5, 0.0, 0.0717], ["N", 0.6667, 0.3333, 0.0717], ["N", 0.8333, 0.6667, 0.0717], ["N", 0.8333, 0.1667, 0.0717], ["Ga", 0.0, 0.5, 0.1151], ["Ga", 0.1667, 0.8333, 0.1151], ["Ga", 0.0, 0.0, 0.1151], ["Ga", 0.1667, 0.3333, 0.1151], ["Ga", 0.3333, 0.6667, 0.1151], ["Ga", 0.3333, 0.1667, 0.1151], ["Ga", 0.5, 0.5, 0.1151], ["Ga", 0.6667, 0.8333, 0.1151], ["Ga", 0.5, 0.0, 0.1151], ["Ga", 0.6667, 0.3333, 0.1151], ["Ga", 0.8333, 0.6667, 0.1151], ["Ga", 0.8333, 0.1667, 0.1151], ["N", 0.1667, 0.6667, 0.1293], ["N", 0.3333, 1.0, 0.1293], ["N", 0.1667, 0.1667, 0.1293], ["N", 0.3333, 0.5, 0.1293], ["N", 0.5, 0.8333, 0.1293], ["N", 0.5, 0.3333, 0.1293], ["N", 0.6667, 0.6667, 0.1293], ["N", 0.8333, 1.0, 0.1293], ["N", 0.6667, 0.1667, 0.1293], ["N", 0.8333, 0.5, 0.1293], ["N", 0.0, 0.8333, 0.1293], ["N", 1.0, 0.3333, 0.1293], ["Ga", 0.1667, 0.6667, 0.1727], ["Ga", 0.3333, 1.0, 0.1727], ["Ga", 0.1667, 0.1667, 0.1727], ["Ga", 0.3333, 0.5, 0.1727], ["Ga", 0.5, 0.8333, 0.1727], ["Ga", 0.5, 0.3333, 0.1727], ["Ga", 0.6667, 0.6667, 0.1727], ["Ga", 0.8333, 1.0, 0.1727], ["Ga", 0.6667, 0.1667, 0.1727], ["Ga", 0.8333, 0.5, 0.1727], ["Ga", 0.0, 0.8333, 0.1727], ["Ga", 1.0, 0.3333, 0.1727], ["N", 0.0, 0.5, 0.1869], ["N", 0.1667, 0.8333, 0.1869], ["N", 0.0, 0.0, 0.1869], ["N", 0.1667, 0.3333, 0.1869], ["N", 0.3333, 0.6667, 0.1869], ["N", 0.3333, 0.1667, 0.1869], ["N", 0.5, 0.5, 0.1869], ["N", 0.6667, 0.8333, 0.1869], ["N", 0.5, 0.0, 0.1869], ["N", 0.6667, 0.3333, 0.1869], ["N", 0.8333, 0.6667, 0.1869], ["N", 0.8333, 0.1667, 0.1869], ["Ga", 0.0, 0.5, 0.2302], ["Ga", 0.1667, 0.8333, 0.2302], ["Ga", 0.0, 0.0, 0.2302], ["Ga", 0.1667, 0.3333, 0.2302], ["Ga", 0.3333, 0.6667, 0.2302], ["Ga", 0.3333, 0.1667, 0.2302], ["Ga", 0.5, 0.5, 0.2302], ["Ga", 0.6667, 0.8333, 0.2302], ["Ga", 0.5, 0.0, 0.2302], ["Ga", 0.6667, 0.3333, 0.2302], ["Ga", 0.8333, 0.6667, 0.2302], ["Ga", 0.8333, 0.1667, 0.2302], ["N", 0.1667, 0.6667, 0.2444], ["N", 0.3333, 1.0, 0.2444], ["N", 0.1667, 0.1667, 0.2444], ["N", 0.3333, 0.5, 0.2444], ["N", 0.5, 0.8333, 0.2444], ["N", 0.5, 0.3333, 0.2444], ["N", 0.6667, 0.6667, 0.2444], ["N", 0.8333, 1.0, 0.2444], ["N", 0.6667, 0.1667, 0.2444], ["N", 0.8333, 0.5, 0.2444], ["N", 0.0, 0.8333, 0.2444], ["N", 1.0, 0.3333, 0.2444], ["H", 0.3333, 1.0, 0.267], ["H", 0.1667, 0.1667, 0.267], ["H", 0.3333, 0.5, 0.267], ["H", 0.5, 0.8333, 0.267], ["H", 0.6667, 0.6667, 0.267], ["H", 0.6667, 0.1667, 0.267], ["H", 0.8333, 0.5, 0.267], ["H", 0.0, 0.8333, 0.267], ["H", 1.0, 0.3333, 0.267], ["O", 0.277, 0.3985, 0.8327], ["Hf", 0.4095, 0.1894, 0.7738], ["O", 0.0141, 0.3529, 0.7549], ["O", 0.6634, 0.8174, 0.9632], ["O", 0.224, 0.2187, 0.9177], ["B", 0.652, 0.1007, 0.8997], ["O", 0.0254, 0.4849, 0.9542], ["B", 0.6152, 0.2867, 0.9292], ["O", 0.6806, 0.8919, 0.6596], ["O", 0.6321, 0.1764, 0.9197], ["B", 0.8716, 0.7292, 0.6911], ["O", 0.7015, 0.7331, 0.9215], ["O", 0.3393, 0.6796, 0.9662], ["O", 0.8476, 0.1684, 0.6624], ["B", 0.8232, 0.0222, 0.7653], ["B", 0.2224, 0.4776, 0.8477], ["B", 0.6945, 0.0815, 0.8469], ["O", 0.9785, 0.9957, 0.9613], ["O", 0.5647, 0.686, 0.8788], ["B", 0.2628, 0.3052, 0.8093], ["O", 0.8273, 0.1413, 0.9578], ["O", 0.1805, 0.8658, 0.8141], ["Hf", 0.6455, 0.2924, 0.835], ["Hf", 0.4849, 0.5233, 0.8504], ["O", 0.2147, 0.3183, 0.7834], ["O", 0.3311, 0.783, 0.7075], ["B", 0.2316, 0.0646, 0.725], ["Hf", 0.5527, 0.9668, 0.7992], ["B", 0.0107, 0.7714, 0.9479], ["O", 0.7891, 0.6455, 0.6643], ["Hf", 0.4668, 0.5031, 0.7252], ["O", 0.1998, 0.3409, 0.9594], ["Hf", 0.8276, 0.9858, 0.9381], ["O", 0.6151, 0.9391, 0.8441], ["B", 0.37, 0.6978, 0.6905], ["O", 0.1465, 0.6019, 0.7569], ["O", 0.5781, 0.1607, 0.7554], ["O", 0.7184, 0.3402, 0.6618], ["O", 0.0269, 0.221, 0.7035], ["O", 0.1895, 0.3523, 0.6643], ["O", 0.136, 0.0438, 0.7037], ["O", 0.9311, 0.0916, 0.7842], ["O", 0.5334, 0.4931, 0.6601], ["O", 0.0069, 0.5161, 0.6598], ["O", 0.9619, 0.6974, 0.7033], ["O", 0.6011, 0.4309, 0.8596], ["Hf", 0.9893, 0.8923, 0.8847], ["Hf", 0.2331, 0.5277, 0.9358], ["B", 0.1013, 0.7501, 0.8321], ["O", 0.4663, 0.3448, 0.7482], ["O", 0.2781, 0.1272, 0.6605], ["O", 0.9151, 0.0088, 0.8994], ["Hf", 0.0715, 0.2123, 0.7523], ["O", 0.6464, 0.5453, 0.7058], ["B", 0.6981, 0.2759, 0.7437], ["O", 0.4609, 0.9305, 0.9589], ["O", 0.1016, 0.6317, 0.8227], ["O", 0.031, 0.4884, 0.713], ["O", 0.449, 0.6507, 0.7013], ["O", 0.714, 0.1615, 0.8717], ["O", 0.3807, 0.7474, 0.9194], ["O", 0.5533, 0.3389, 0.9107], ["B", 0.0612, 0.4791, 0.7423], ["B", 0.6901, 0.4509, 0.7747], ["O", 0.8803, 0.6936, 0.9604], ["O", 0.3923, 0.9065, 0.7642], ["Hf", 0.4761, 0.9807, 0.7249], ["O", 0.0227, 0.0297, 0.6603], ["O", 0.641, 0.9705, 0.7033], ["O", 0.0356, 0.7377, 0.8582], ["O", 0.3032, 0.1889, 0.9628], ["B", 0.4014, 0.8024, 0.9482], ["O", 0.3233, 0.2225, 0.813], ["Hf", 0.46, 0.81, 0.8771], ["O", 0.5666, 0.5973, 0.8124], ["Hf", 0.1211, 0.6813, 0.6875], ["O", 0.6188, 0.9644, 0.9034], ["O", 0.4846, 0.1909, 0.8662], ["O", 0.1335, 0.8011, 0.9615], ["Hf", 0.2405, 0.7365, 0.7885], ["O", 0.0222, 0.8115, 0.9189], ["O", 0.6831, 0.9631, 0.7702], ["B", 0.6928, 0.7186, 0.891], ["O", 0.8734, 0.0303, 0.7365], ["O", 0.5161, 0.6143, 0.762], ["O", 0.717, 0.1517, 0.8205], ["O", 0.8798, 0.4685, 0.9078], ["O", 0.7962, 0.7396, 0.8731], ["B", 0.5079, 0.3189, 0.8814], ["O", 0.3347, 0.6034, 0.8563], ["B", 0.6072, 0.9473, 0.6735], ["Hf", 0.8607, 0.0132, 0.6924], ["O", 0.3507, 0.8944, 0.8647], ["O", 0.2549, 0.3637, 0.7164], ["O", 0.1145, 0.5569, 0.9072], ["O", 0.7568, 0.4085, 0.755], ["O", 0.8347, 0.4301, 0.8416], ["O", 0.4078, 0.7708, 0.8082], ["O", 0.7059, 0.5801, 0.7739], ["O", 0.1523, 0.0293, 0.8616], ["B", 0.2391, 0.2432, 0.9479], ["O", 0.2091, 0.0992, 0.7528], ["O", 0.3479, 0.0536, 0.72], ["O", 0.6056, 0.3547, 0.7962], ["O", 0.8468, 0.8316, 0.698], ["O", 0.3007, 0.6662, 0.6635], ["O", 0.1508, 0.8254, 0.6598], ["B", 0.1526, 0.0646, 0.6732], ["O", 0.7479, 0.248, 0.7191], ["O", 0.6486, 0.3343, 0.9572], ["O", 0.4602, 0.0878, 0.8103], ["O", 0.0893, 0.4241, 0.8544], ["O", 0.5344, 0.5653, 0.9581], ["O", 0.3082, 0.4571, 0.906], ["B", 0.6505, 0.5546, 0.6762], ["Hf", 0.8669, 0.3377, 0.6839], ["B", 0.1609, 0.3163, 0.6929], ["O", 0.5145, 0.9813, 0.6625], ["B", 0.6269, 0.6928, 0.9481], ["O", 0.3799, 0.3321, 0.8776], ["Hf", 0.9917, 0.5296, 0.8667], ["B", 0.9899, 0.5007, 0.9249], ["Hf", 0.3134, 0.0348, 0.8454], ["B", 0.5951, 0.6, 0.783], ["B", 0.3001, 0.3327, 0.9008]]}, "definitions": "The barrier for holes is the channel's valence edge less the insulator's, and that for electrons is the insulator's conduction edge less the channel's. By our own rule, the glass's valence edge passes over one filled level for every 20 anions, which in oxides usually puts it 0.2 to 0.7 eV under the highest, and with nitrogen can put it further. Its conduction edge passes over up to as many empty levels that are spread over fewer than ten atoms.", "run_times": ["r²SCAN and HSE06 on the channel's crystal (4 atoms): 11 s on 16 vCPUs (Intel Xeon).", "melt, quench and vibrations of the glass with PET-MAD, 6 runs (116 atoms): 936 to 1,379 s each on 4 vCPUs (Intel Xeon).", "r²SCAN relaxation of the glass in the DFT code, 6 runs (116 atoms): 225 to 926 s each on 16 vCPUs (AMD EPYC).", "levels of the glass in the DFT code, once with HSE06 and twice with dielectric-dependent PBE0, 6 runs (116 atoms): 407 to 708 s each on 16 vCPUs (AMD EPYC, Intel Xeon).", "melt and quench of the insulator on the channel with PET-MAD, 10 runs (293 atoms): 593 to 2,355 s each on 16 vCPUs (AMD EPYC, Intel Xeon).", "r²SCAN relaxation of the stack in the DFT code, 10 runs (383 atoms): 440 to 1,163 s each on 16 vCPUs (AMD EPYC, Intel Xeon)."]}